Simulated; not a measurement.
{"step": "Al(CH3)2Cl* → Al(CH3)2* + Cl*", "covered_by": "F*, 21 in the cell, or 15.0 a nm²", "face": "Al₃Ti(110)", "about": "Part of a network of reactions for the thermal atomic layer deposition of Al3Ti on itself. The slab was cut from the crystal at rev-vdW-DF2's lattice (a = 3.833, c = 8.610 Å), and is 8.1 Å thick, with its lowest 57% of atoms held and Al outermost. In rev-vdW-DF2 it had the lowest surface energy of 23 endings of 9 low-index faces that aren't polar, each in its smallest cell, at chemical potentials midway between those of the film's equilibria with its two neighbouring solids. In rev-vdW-DF2's tests of this slab with Cl, CO and an adatom, a finer k-mesh than the energies' moved an energy of adsorption by up to 0.03 eV (1.9%), a wider cell (where the site was the same) by 0.007 eV (0.5%), and more held layers by 0.07 eV (4.5%), where the percentages are of those energies' mean size.", "method": "Plane-wave PAW DFT in our DFT code. rev-vdW-DF2 made the structures and vibrations, from starts that learned potentials proposed, and r²SCAN+rVV10, optB88-vdW and RPBE are single points on those structures. optB88-vdW is close kin to rev-vdW-DF2, so their agreement shows little. RPBE has no dispersion, so it binds large fragments too weakly, to the slab and to each other. A star marks what is adsorbed. Energies are electronic, with no zero-point energy unless they say so. PET-MAD ran with D3 dispersion. The slab is Al66Ti18, with its lowest 48 atoms held, in a cell of 1.40 nm² by 27.5 Å, with a dipole correction. Its k-mesh is 2×2 shifted for structures and 3×3 shifted for energies, which are extrapolated from a Gaussian smearing of 0.2 eV. Each energy had a search for lower electronic states. rev-vdW-DF2's also tested for a magnet, and the other methods have spin only where it found one. In a bond or a structure the slab's atoms are marked (s) and the layer's (l), and z is from the slab's highest atom under the layer alone. Atoms count as bonded within 1.22 times the sum of their covalent radii plus 0.1 Å, and hollows of different stacking aren't told apart. Wavenumbers are with the slab held still, so by the reduced mass the stretch of a bond to one of its atoms is too low, by up to about half where that atom is much the lighter. The layer is held still too, so the stretch of a heavy atom's bond to one of its light atoms can be several times too low. The layer's copies are spectators, and whatever the equation names is added to them. Every structure has that same count, which stay whole on the slab but are arranged anew, and its energy is taken against the layer alone, as its own search arranged it, which needn't be the lowest way. What is added can squeeze the spectators into the rest of a small cell, which can cost more than on a wide face at this coverage. Only a metal atom that is added, bare or in a complex, may bond to spectators, and not if one of its ligands is their like. Any other bond to one counts as another species, and so as another step. Whether such a layer would form, or last at a process's temperature, isn't tested here. Each reactant and product is at its lowest found, in a cell of its own with the whole layer. But Al(CH3)2Cl* was sought by landing the free molecule, so a lower form may lie behind a barrier. A path may pass through such a form, and the values still count from the given one.", "the_layer_alone_in_rev-vdW-DF2": {"copies_by_their_bonds": {"F to 2 Al": 16, "F to 1 Al and 1 Ti": 4, "F to 2 Al and 1 Ti": 1}, "it_rebuilds_the_face": "It moves atoms of the slab by up to about 1.3 Å."}, "search": "The learned potential PET-MAD began 18 scans and 40 guesses with the bonds half made, tried tops in 64 further arrangements of the spectators, and refined the lowest. DFT tried 1 of its lowest paths, and a lower one may exist. Moves between sites, of the spectators too, are taken to be faster than the step.", "known_errors": ["Against 15 barriers of small molecules on Ru, Rh, Ir and NiAl, derived from measurements (three are those of functionals that match molecular beams, one of them RPBE), the mean absolute error was 0.41 eV (46% of the mean size) in rev-vdW-DF2, 0.50 (55%) in r²SCAN+rVV10, 0.35 (39%) in optB88-vdW and 0.16 (18%) in RPBE. On average rev-vdW-DF2 put the 7 from the gas 0.56 eV (77%) too low, the 5 splittings on the surface 0.29 eV (31%) too low and the 3 recombinations 0.28 eV (22%) too high. In rev-vdW-DF2, 29 differences between them of over 0.2 eV (0.87 on average) were 58% off, and 86% had the right sign. So rev-vdW-DF2 missed our pass mark (0.2 eV and 25%, with differences under 50% off and 85% right in sign). RPBE met it. Trends between faces are barely tested. No measured case had a halogen, a precursor or a large ligand, or was on Mo or a silicide.", "In all 26 whole reactions that were checked against tabulated enthalpies (of metal halides, carbonyls and RuO₄), all four methods put the way from the gaseous precursor to the film too far uphill, by a mean 1.6 to 1.9 eV a molecule (47% to 57% of the mean size). Their spread doesn't show this error, and how it's shared among the steps is unknown.", "That check is of clean faces. Among spectators only two values were checked, water's binding among O on Ru and CO's barrier to burning among O on Rh (with 0.44 of a layer, against the measured 0.5), and the mean absolute error was 0.18 eV (20% of the mean size) in rev-vdW-DF2, 0.33 (37%) in r²SCAN+rVV10, 0.18 (21%) in optB88-vdW and 0.27 (30%) in RPBE. These are too few for a pass.", "A lower arrangement may exist. A fragment that is no step's reactant has seldom had such a start.", "Of 161 random states and tops on covered faces, a search twice as long from another seed found one lower by over 0.1 eV for 29 (18%), by 1.12 eV at most, and only a higher one for 25. It found one for 1 of the 2 that had none.", "In 14 random cases with no spin in the narrower cells, VASP's r²SCAN+rVV10 gave the saddles' heights over their two ends within 0.008 eV of this program's on average (1.0% of their mean size), and 0.04 eV at worst."], "outcome": "On the lowest proposed path DFT couldn't converge this step's saddle, so the barrier is only an estimate, which may be too high or too low. The top is no stationary point: DFT relaxed it with its reacting coordinates held where PET-MAD's path was highest, and with springs on any other bond within the adsorbate that was about to part. ", "in_rev-vdW-DF2": {"apart": {"Al(CH3)2Cl*": "Cl to 1 Al; Al to a spectator's F", "Al(CH3)2*": "no bond to the slab; Al to a spectator's F (×2)"}, "at_the_top": {"bonds_to_the_slab_Å": {"Cl10–Al(s)": [2.22]}, "own_bonds_Å": {"Al1–C2": 1.94, "Al1–C6": 1.95, "Al1–Cl10": 2.65}, "bader_charge_e": 0.13, "bader_charges_e": {"Al1": 2.33, "C2": -0.73, "C6": -0.72, "Cl10": -0.79}, "work_function_eV": {"the_layer_alone": 4.83, "with_it": 4.8}, "wavenumbers_cm-1": "40i 53 80 94 120 126 129 148 170 179 276 326 570 616 638 699 720 729 1197 1197 1401 1404 1407 1410 2936 2938 3008 3011 3014 3015", "to_the_nearest_spectators_Å": ["Al1–F(l) 1.81", "Al1–F(l) 2.55", "Cl10–F(l) 2.93"], "structure_Å": "Al1 0.00 0.00 2.91; C2 0.14 1.65 3.92; H3 0.60 1.49 4.90; H4 -0.86 2.09 4.09; H5 0.75 2.39 3.39; C6 -0.76 -1.76 3.26; H7 -0.53 -2.08 4.28; H8 -0.36 -2.53 2.58; H9 -1.86 -1.75 3.15; Cl10 2.53 -0.77 3.01; Al(s) 3.32 -1.34 1.01; F(l) 0.47 0.31 1.19; F(l) -2.14 0.68 1.71; F(l) 4.86 -0.35 1.27"}}, "notes": ["Al(CH3)2Cl* is bound differently on the clean face (Al to 4 Al and 1 Ti; Cl to 2 Al), so the two faces' values are of unlike states.", "The clean face's top is no saddle.", "The two faces' tops are bound in unlike ways, so their difference includes a change of path.", "Where a top lies below the reactants or the products, the barrier is only the rise to the higher of those."], "doubts": ["The barrier to getting through the layer from the gas has no estimate here, and may be what limits this step.", "Some of these results are doubtful; see the notes after them."], "notes_on_the_results": {"doubts": ["Al(CH3)2Cl*, with the layer, moves an atom of the slab by about 1.82 Å, so it doesn't simply lie on the face as that was cut.", "In rev-vdW-DF2 3 of 4 starts of Al(CH3)2Cl* on the clean face didn't stay as they were. The lowest of those became Al(CH3)Cl* + CH3*, 0.35 eV below the given state, which may be short-lived.", "Al(CH3)2*, with the layer, moves an atom of the slab by about 1.72 Å, so it doesn't simply lie on the face as that was cut.", "The top, with the layer, moves an atom of the slab by about 1.88 Å, so it doesn't simply lie on the face as that was cut."]}, "run_times": ["a search for a fragment's layers with the learned potential PET-MAD (114 atoms): 4,804 s on 16 vCPUs (AMD EPYC).", "anneals by molecular dynamics, and relaxations with a learned potential, and not DFT (105 atoms): 137 s on one shared H100.", "relaxations with a learned potential, and not DFT (105 atoms): 3 s on one shared H100.", "rev-vdW-DF2 relaxation of a slab in our DFT code, 5 runs (105 atoms): 86 to 414 s each on 16 vCPUs (AMD EPYC, Intel Xeon).", "rev-vdW-DF2 single point on a slab in our DFT code, with a search for lower electronic states, 4 runs (105 to 115 atoms): 20 to 433 s each on 16 vCPUs (AMD EPYC, Intel Xeon).", "a search for a fragment's poses with the learned potential PET-MAD (94 atoms): 1,115 s on 16 vCPUs (Intel Xeon).", "a search for a step's saddles with the learned potential PET-MAD, 2 runs (94 to 115 atoms): 1,181 to 1,293 s each on 16 vCPUs (AMD EPYC, Intel Xeon).", "a search for a fragment's poses among spectators with the learned potential PET-MAD (115 atoms): 1,273 s on 16 vCPUs (AMD EPYC).", "rev-vdW-DF2 search for a saddle and its ends in our DFT code, with the learned potential PET-MAD choosing the steps (115 atoms): 1,299 s on 16 vCPUs (Intel Xeon).", "r²SCAN+rVV10 single point on a slab in our DFT code, with a search for lower electronic states, 2 runs (105 to 115 atoms): 124 to 167 s each on 16 vCPUs (AMD EPYC).", "optB88-vdW single point on a slab in our DFT code, with a search for lower electronic states, 2 runs (105 to 115 atoms): 43 to 107 s each on 16 vCPUs (AMD EPYC, Intel Xeon).", "RPBE single point on a slab in our DFT code, with a search for lower electronic states, 2 runs (105 to 115 atoms): 38 to 46 s each on 16 vCPUs (AMD EPYC).", "rev-vdW-DF2 force constants of an adsorbate by finite differences in our DFT code, 2 runs (115 atoms): 777 to 1,113 s each on 16 vCPUs (Intel Xeon)."]}